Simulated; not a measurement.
{"formula": "W5Mo6Cr", "space_group": "Immm", "property": "relaxed structure and formation energy", "method": {"name": "r²SCAN", "program": "dft", "known_error": "On magnetic metals in our tests, it missed measured formation enthalpies by 0.08 eV per atom and volumes by 2% on average. Its competing phases and elements may have used any of our builds. Put on one zero, their energies agreed within 0.13 meV per atom in nine of ten, but about one magnetic run in fifty ended in another state."}, "notes": ["A learned potential took the relaxation's first steps, and DFT finished it. No distortion of lower symmetry was looked for, except any that an order of spins or orbitals brings, so the crystal may be unstable against one.", "The values with spin–orbit coupling rest on a further run, with no atom moved and the spins started along c. All the others leave it out.", "The hull is built from a list of measured and predicted phases of these elements, in the same method. Most of those were relaxed by a learned potential and then loosely by DFT, which in a few left the potential's cell as it was.", "In our tests the cohesive energies of 22 transition metals missed by 0.4 eV per atom on average, and a compound carries its elements' errors in proportion.", "The states at the Fermi level are averaged over about 0.1 eV.", "A label such as W1 counts that element's sites, in the structure's order.", "The formation energy is relative to bcc W, bcc Mo and antiferromagnetic bcc Cr.", "Our list of phases has no other structure of this formula, so none was compared.", "r²SCAN puts the magnetic metals Cr, Fe and Co too low in energy beside many of their compounds, so one that has been made can seem unstable, most of all where that element is among its competing phases. In our tests, the formation energies of CoSb, Co₂P, Zr₂Co, HfCo₂, FeGe, FeSi and Cr₃Si lay about 0.1 to 0.2 eV per atom above measured ones, but those of Pt's alloys with Cr or Fe (CrPt₃, FePt, FePt₃ and Fe₃Pt) lay about as far below.", "r²SCAN can give a metal moments that are too large, or that the real one lacks, and can choose the wrong order."], "values": {"formation_energy_eV_per_atom": 0.048, "energy_above_hull_meV_per_atom": 54, "cohesive_energy_eV_per_atom": 6.38, "band_gap_eV": 0.0, "states_at_fermi_level_per_eV_per_atom": 0.53, "unenhanced_sommerfeld_coefficient_mJ_per_K2_per_mol_of_atoms": 1.25, "density_g_per_cm3": 13.83, "volume_Å3_per_atom": 15.48, "magnetic_order": "ferromagnetic", "kind_of_order_is_decided_in_this_method": true, "net_moment_μB_per_formula_unit": 0.28, "formation_energy_with_spin_orbit_eV_per_atom": 0.054, "band_gap_with_spin_orbit_eV": 0.0, "states_at_fermi_level_with_spin_orbit_per_eV_per_atom": 0.48, "dimensions_of_bonding": 3, "is_polar": false, "nearest_neighbours_Å": {"W–Mo": 2.69, "Mo–Cr": 2.7}, "neighbours": {"W1": "8 Mo (4 at 2.71 and 4 at 2.73 Å), 2 Cr at 3.14 Å and 4 W at 3.14 Å", "W2": "8 Mo (2 at 2.69, 4 at 2.71 and 2 at 2.75 Å), 2 Cr at 3.13 Å and 4 W (2 at 3.14 and 2 at 3.16 Å)", "W3": "8 Mo (4 at 2.72 and 4 at 2.73 Å) and 6 W (4 at 3.14 and 2 at 3.16 Å)", "Mo1": "6 W (2 at 2.69 and 4 at 2.73 Å), 2 Cr at 2.71 Å and 6 Mo (1 at 3.10, 4 at 3.13 and 1 at 3.17 Å)", "Mo2": "1 Cr at 2.70 Å, 7 W at 2.71 to 2.75 Å and 6 Mo (1 at 3.12, 2 at 3.13 and 3 at 3.16 Å)", "Cr": "8 Mo (4 at 2.70 and 4 at 2.71 Å) and 6 W (4 at 3.13 and 2 at 3.14 Å)"}, "lowest_mixture_of_other_formulas": [{"formula": "WMo", "space_group": "Pm-3m", "share_of_atoms": 0.833, "formation_energy_eV_per_atom": -0.008, "structure_is_from": "OQMD"}, {"formula": "Cr", "share_of_atoms": 0.083}, {"formula": "Mo", "share_of_atoms": 0.083}], "energy_above_that_mixture_meV_per_atom": 54}, "structure": {"cell": {"a": 4.441, "b": 6.277, "c": 13.324}, "sites": [["W", "2a", 0, 0, 0], ["W", "4i", 0, 0, 0.3347], ["W", "4j", 0.5, 0, 0.1665], ["Mo", "4h", 0, 0.2473, 0.5], ["Mo", "8l", 0, 0.2514, 0.1656], ["Cr", "2d", 0.5, 0, 0.5]], "relaxed_in": "r²SCAN", "before_relaxation": {"source": "a calculated one from the Alexandria database", "space_group": "Immm", "cell": {"a": 4.461, "b": 6.328, "c": 13.343}, "sites": [["W", "2a", 0, 0, 0], ["W", "4i", 0, 0, 0.3346], ["W", "4j", 0.5, 0, 0.1665], ["Mo", "4h", 0, 0.2464, 0.5], ["Mo", "8l", 0, 0.2519, 0.1651], ["Cr", "2d", 0.5, 0, 0.5]]}}, "run_times": {"relaxation_and_ground_state": ["The learned potential PET-OMat, first guess at the structure, which DFT may not use (12 atoms): 10 s on 4 vCPUs (AMD EPYC).", "r²SCAN single point, 5 runs (12 atoms): from 13 s (200 k-points, light settings) to 31 s (480 k-points) on 4 vCPUs (AMD EPYC), summing to 1.8 min.", "r²SCAN single point, 8 runs (spin-polarised): from 9 s (12 atoms, 240 k-points, light settings) to 33 s (24 atoms, 100 k-points, light settings) on 16 vCPUs (AMD EPYC), summing to 2.6 min.", "r²SCAN relaxation, 6 runs (12 atoms): from 12 s (192 k-points, 5 steps) to 43 s (200 k-points, spin-polarised, 7 steps) on 16 vCPUs (AMD EPYC), summing to 2.6 min.", "r²SCAN single point, 4 runs (24 atoms, spin-polarised, light settings): from 72 s (120 k-points) to 1.9 min (100 k-points) on 16 vCPUs (AMD EPYC), summing to 6.5 min.", "r²SCAN single point, 2 runs (12 atoms, spin-polarised, light settings): 60 s (192 k-points) and 61 s (144 k-points) on 4 vCPUs (Intel Xeon).", "r²SCAN relaxation, 2 runs (24 atoms, 108 k-points, spin-polarised, 10 steps): 5.5 to 7.8 min each on 16 vCPUs (AMD EPYC).", "r²SCAN single point with band energies (12 atoms, 480 k-points, bands at 220 k-points, spin-polarised): 33 s on 16 vCPUs (AMD EPYC).", "r²SCAN single point with density of states (12 atoms, 135 k-points, 1,080-point k-mesh for the density of states, spin-polarised): 24 s on 16 vCPUs (AMD EPYC).", "r²SCAN+SOC single point with density of states (12 atoms, 135 k-points, 1,080-point k-mesh for the density of states): 57 s on 16 vCPUs (AMD EPYC).", "Together these used 7.4 vCPU-hours."]}}